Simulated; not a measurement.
{"formula": "Bi3Ga5O12", "space_group": "Ia-3d", "property": "point defect", "of": {"defect": "Sn on Bi's site"}, "method": {"name": "HSE06 supercell at one k-point, with the atoms held where r²SCAN left them after a search in PBEsol, and corrected for its size", "program": "VASP 6.6.1, with our DFT code for the band gap and the permittivities, and pydefect 0.10.1 for the correction"}, "notes": ["Charges from +1 to −1 were calculated, in a supercell of 80 atoms whose images lie 10.9 Å apart. There, at one mean-value k-point, away from Γ, VASP relaxed nine defect structures with PBEsol, and then, with r²SCAN, the best at each charge that the defect held. A relaxation stops, often at its first step in the second functional, once it is predicted to gain under 4 meV more in the first or 8 meV in the second, and that gain is counted. One that runs out of steps may have up to 50 meV left. The size correction (after Kumagai and Oba) uses a static permittivity of 54.", "Only the nearest neighbours are listed, so longer bonds may be left out.", "In such a compound of Bi, HSE06's gap may be too wide as well as too narrow, and the levels' depths err with it.", "The remaining notes are on the crystal's structure and ground state.", "With spin–orbit coupling a gap in r²SCAN is usually too narrow, so it needn't be nearer the real one than the gap without."], "caution": "The crystal's structure or ground state is in some doubt; see the notes after the results.", "values": {"host_band_gap_eV": 4.41, "stable_charges": [1, -1], "transition_levels": [{"charges": "+1/-1", "above_valence_band_eV": 2.34, "below_conduction_band_eV": 2.07}]}, "structure": {"cell": {"a": 12.534}, "sites": [["Bi", "24c", 0.125, 0, 0.25], ["Ga", "16a", 0, 0, 0], ["Ga", "24d", 0.375, 0, 0.25], ["O", "96h", 0.0311, 0.0514, 0.6478]], "relaxed_in": "r²SCAN", "starting_structure": "a calculated one from the Alexandria database"}, "ground_state": {"method": "r²SCAN", "program": "our DFT code", "energy_above_hull_meV_per_atom": 25, "magnetic_order": "none"}, "notes_on_the_results": {"notes": ["VASP then ran HSE06 on three of the defect's structures and on the perfect cell, with the atoms held. Those are the states that were stable in r²SCAN or might become so, and the hybrid hasn't tested any other charge. The valence-band top is the perfect cell's highest level, moved by r²SCAN's step from its k-point to the true top, and the gap of 4.4 eV is HSE06's by our DFT code. These values leave out spin–orbit coupling, which narrows the ground state's gap by 0.59 eV.", "As the Fermi level rises through the gap, the defect's charge goes from +1 to −1. (+1/−1) lies 2.34 eV above the valence-band top and 2.07 eV below the conduction-band bottom. It takes more than one electron at once (negative U), and there the charge 0 lies 0.27 eV higher.", "Counting from the valence-band top, the study from r²SCAN's energies, in the same gap, has (+1/−1) at 2.39 eV.", "At a charge of −1, it has 8 O at 2.49 to 2.62 Å, where Bi had 8 O at 2.43 to 2.54 Å. At a charge of +1, it has 8 O at 2.18 to 2.44 Å, where Bi had 8 O at 2.43 to 2.54 Å.", "The remaining notes are on the crystal's structure and ground state.", "The ground state's band edges weren't searched for again with spin–orbit coupling, so its gap with that may be too wide.", "Without spin–orbit coupling, a wide gap in r²SCAN of an oxide of Bi is typically within about 10% of the measured edge of absorption."], "on_the_method": {"known_error": "Twenty donors' levels were 0.13 eV from measured ones on average, but the eight deeper than 0.1 eV were 0.3 off and the worst 1.2."}}, "run_times": {"this_property": ["Our DFT code, r²SCAN single point (80 atoms, 3×3×3 k-mesh): 11 s on 16 vCPUs (AMD EPYC).", "Our DFT code, HSE06 single point with band energies (80 atoms, 2×2×2 k-mesh, bands at 2 k-points): 6.7 min on 32 vCPUs (Intel Xeon).", "Our DFT code, r²SCAN single point with band energies (80 atoms, 3×3×3 k-mesh, bands at 4 k-points): 14 s on 16 vCPUs (AMD EPYC).", "Our DFT code, r²SCAN DFPT Γ-point phonons, permittivity and Born charges with their ground state (80 atoms, 3×3×3 k-mesh, further k-points of its own for the field's response): 8.0 min on 16 vCPUs (AMD EPYC).", "pydefect, finite-size charge corrections, 10 runs: 2 to 3 s each on 4 vCPUs (AMD EPYC), summing to 29 s.", "Its runs, timed or not, include those on the perfect crystal, and the semilocal search for the defect's structures."]}}